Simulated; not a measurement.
{"material": "amorphous Zr₀.₈Lu₀.₂O₁.₉ on GaN", "family": "amorphous insulators on GaN and silicon carbide", "design": {"channel": "GaN", "host": "Zr", "guest": "Lu", "share": 0.2, "nitrogen": 0}, "what": "one periodic stack of amorphous Zr₀.₈Lu₀.₂O₁.₉ and GaN(0001), with two interfaces", "formula": "Ga120Lu8Zr32H18N120O85", "method": "Quenched from the melt with the learned potential PET-MAD, and partly relaxed in r²SCAN with the channel's inner planes held. The barriers use this stack's line-up, HSE06 edges for the channel, and dielectric-dependent PBE0 edges for the vibrating glass. The channel is two mirrored halves, whose backs are capped with hydrogen and face each other across a gap.", "check_against_measurements": {"summary": "Barriers for holes were compared with 18 photoemission values from three groups, mostly of simple oxides on GaN. A change of insulator within one group's values was 0.63 eV off, against 1.03 eV for predicting no change, but among the metal oxides alone it was hardly better than predicting no change. Barriers for electrons failed the same check (1.6 eV off, no better than no change), and oxynitrides, the interface's own dipole and the other properties are unchecked.", "properties": {"barrier for holes": {"bar": "missed, with an error in a change of 0.63 eV, where 0.5 was allowed and predicting no change gives 1.03", "least_change_taken_as_resolved": "0.65 eV"}}, "failed": {"barrier for electrons": "an error in a change of 1.63 eV, against a bar of 0.50 and 1.60 for predicting no change"}}, "known_limit": "Against 12 measured cases on GaN and SiC, ten of this method's conduction edges were within about 0.8 eV, as often high as low. MgO's was about 3 eV too low, and that of an oxide of Al and Ti 1.5 eV too high. So a change in the barrier for electrons between insulators was no better than predicting none.", "caveats": ["By our own rule, a cell is partly crystallised if its cations' strongest Bragg peak is over half a perfect crystal's. Glassy ones have 0.15 to 0.4 of it, and some lie between.", "The hybrid's gaps of these glasses can miss those of real films by about 2 eV either way. Silica's is 9.9 eV against a measured 8.9 (Afanas'ev and Stesmans, 2000), and MgO's barriers on GaN are 2.3 eV for holes and 0.1 for electrons, against a measured 1.2 and 2.8 (Supardan and colleagues, 2019)."], "against_photoemission": "This very pair wasn't compared. In the check's ZrO₂ on GaN, the insulator's conduction edge over the channel's valence edge is 0.32 eV below one group's measured value, and the barrier for holes is 0.75 eV above one group's measured value. This design may miss by another amount.", "quench_ps": 13.8, "partly_crystallised": false, "strongest_bragg_peak_of_the_cations": 0.327, "barriers_ev": {"electrons": 1.309, "holes": 1.205}, "r2scan_gap_at_one_k_point_ev": 2.395, "largest_force_left_ev_angstrom": 0.083, "structure_from_learned_potential": {"lattice_angstrom": [[9.567, 5.524, 0.0], [-9.567, 5.524, 0.0], [0.0, 0.0, 47.369]], "sites_fractional": [["Ga", 0.9947, 0.4995, 0.5923], ["Ga", 0.1642, 0.8362, 0.5924], ["Ga", 0.9977, 0.0023, 0.5934], ["Ga", 0.1722, 0.3356, 0.5925], ["Ga", 0.3259, 0.6649, 0.5948], ["Ga", 0.3339, 0.1704, 0.5919], ["Ga", 0.4986, 0.5028, 0.593], ["Ga", 0.6634, 0.8331, 0.5922], ["Ga", 0.4999, 0.9984, 0.5891], ["Ga", 0.6644, 0.3298, 0.5906], ["Ga", 0.8267, 0.6611, 0.592], ["Ga", 0.8315, 0.1669, 0.5911], ["N", 0.1624, 0.6683, 0.5793], ["N", 0.3322, 0.0018, 0.5786], ["N", 0.1651, 0.1653, 0.5788], ["N", 0.3328, 0.5033, 0.5791], ["N", 0.4942, 0.8274, 0.5788], ["N", 0.4996, 0.3368, 0.5787], ["N", 0.6641, 0.6675, 0.579], ["N", 0.8309, 0.9985, 0.5787], ["N", 0.6664, 0.1648, 0.5771], ["N", 0.8303, 0.4989, 0.5776], ["N", 0.9948, 0.8329, 0.5799], ["N", 0.0022, 0.3344, 0.5797], ["Ga", 0.1665, 0.667, 0.538], ["Ga", 0.3327, 0.0003, 0.5373], ["Ga", 0.1661, 0.1662, 0.5376], ["Ga", 0.3334, 0.5009, 0.5379], ["Ga", 0.4989, 0.8313, 0.5376], ["Ga", 0.4999, 0.3341, 0.5375], ["Ga", 0.6662, 0.6666, 0.5377], ["Ga", 0.8332, 0.9994, 0.5376], ["Ga", 0.6671, 0.1667, 0.5366], ["Ga", 0.8335, 0.5002, 0.5371], ["Ga", 0.9993, 0.8335, 0.5381], ["Ga", 0.0009, 0.3338, 0.5379], ["N", 0.0, 0.5, 0.524], ["N", 0.1667, 0.8333, 0.524], ["N", 0.0, 0.0, 0.524], ["N", 0.1667, 0.3333, 0.524], ["N", 0.3333, 0.6667, 0.524], ["N", 0.3333, 0.1667, 0.524], ["N", 0.5, 0.5, 0.524], ["N", 0.6667, 0.8333, 0.524], ["N", 0.5, 0.0, 0.524], ["N", 0.6667, 0.3333, 0.524], ["N", 0.8333, 0.6667, 0.524], ["N", 0.8333, 0.1667, 0.524], ["Ga", 0.0, 0.5, 0.4827], ["Ga", 0.1667, 0.8333, 0.4827], ["Ga", 0.0, 0.0, 0.4827], ["Ga", 0.1667, 0.3333, 0.4827], ["Ga", 0.3333, 0.6667, 0.4827], ["Ga", 0.3333, 0.1667, 0.4827], ["Ga", 0.5, 0.5, 0.4827], ["Ga", 0.6667, 0.8333, 0.4827], ["Ga", 0.5, 0.0, 0.4827], ["Ga", 0.6667, 0.3333, 0.4827], ["Ga", 0.8333, 0.6667, 0.4827], ["Ga", 0.8333, 0.1667, 0.4827], ["N", 0.1667, 0.6667, 0.4692], ["N", 0.3333, 1.0, 0.4692], ["N", 0.1667, 0.1667, 0.4692], ["N", 0.3333, 0.5, 0.4692], ["N", 0.5, 0.8333, 0.4692], ["N", 0.5, 0.3333, 0.4692], ["N", 0.6667, 0.6667, 0.4692], ["N", 0.8333, 1.0, 0.4692], ["N", 0.6667, 0.1667, 0.4692], ["N", 0.8333, 0.5, 0.4692], ["N", 0.0, 0.8333, 0.4692], ["N", 1.0, 0.3333, 0.4692], ["Ga", 0.1667, 0.6667, 0.4278], ["Ga", 0.3333, 1.0, 0.4278], ["Ga", 0.1667, 0.1667, 0.4278], ["Ga", 0.3333, 0.5, 0.4278], ["Ga", 0.5, 0.8333, 0.4278], ["Ga", 0.5, 0.3333, 0.4278], ["Ga", 0.6667, 0.6667, 0.4278], ["Ga", 0.8333, 1.0, 0.4278], ["Ga", 0.6667, 0.1667, 0.4278], ["Ga", 0.8333, 0.5, 0.4278], ["Ga", 0.0, 0.8333, 0.4278], ["Ga", 1.0, 0.3333, 0.4278], ["N", 0.0, 0.5, 0.4143], ["N", 0.1667, 0.8333, 0.4143], ["N", 0.0, 0.0, 0.4143], ["N", 0.1667, 0.3333, 0.4143], ["N", 0.3333, 0.6667, 0.4143], ["N", 0.3333, 0.1667, 0.4143], ["N", 0.5, 0.5, 0.4143], ["N", 0.6667, 0.8333, 0.4143], ["N", 0.5, 0.0, 0.4143], ["N", 0.6667, 0.3333, 0.4143], ["N", 0.8333, 0.6667, 0.4143], ["N", 0.8333, 0.1667, 0.4143], ["Ga", 0.0, 0.5, 0.373], ["Ga", 0.1667, 0.8333, 0.373], ["Ga", 0.0, 0.0, 0.373], ["Ga", 0.1667, 0.3333, 0.373], ["Ga", 0.3333, 0.6667, 0.373], ["Ga", 0.3333, 0.1667, 0.373], ["Ga", 0.5, 0.5, 0.373], ["Ga", 0.6667, 0.8333, 0.373], ["Ga", 0.5, 0.0, 0.373], ["Ga", 0.6667, 0.3333, 0.373], ["Ga", 0.8333, 0.6667, 0.373], ["Ga", 0.8333, 0.1667, 0.373], ["N", 0.1667, 0.6667, 0.3595], ["N", 0.3333, 1.0, 0.3595], ["N", 0.1667, 0.1667, 0.3595], ["N", 0.3333, 0.5, 0.3595], ["N", 0.5, 0.8333, 0.3595], ["N", 0.5, 0.3333, 0.3595], ["N", 0.6667, 0.6667, 0.3595], ["N", 0.8333, 1.0, 0.3595], ["N", 0.6667, 0.1667, 0.3595], ["N", 0.8333, 0.5, 0.3595], ["N", 0.0, 0.8333, 0.3595], ["N", 1.0, 0.3333, 0.3595], ["H", 0.3333, 1.0, 0.338], ["H", 0.1667, 0.1667, 0.338], ["H", 0.3333, 0.5, 0.338], ["H", 0.5, 0.8333, 0.338], ["H", 0.6667, 0.6667, 0.338], ["H", 0.6667, 0.1667, 0.338], ["H", 0.8333, 0.5, 0.338], ["H", 0.0, 0.8333, 0.338], ["H", 1.0, 0.3333, 0.338], ["Ga", 0.0198, 0.5012, 0.0002], ["Ga", 0.1671, 0.8415, 0.0001], ["Ga", 0.0046, 0.0115, 0.0015], ["Ga", 0.1707, 0.3523, 0.0004], ["Ga", 0.319, 0.6509, 0.0008], ["Ga", 0.342, 0.1732, 0.9983], ["Ga", 0.5122, 0.5, 0.9985], ["Ga", 0.662, 0.8254, 0.0015], ["Ga", 0.4996, 0.9972, 0.9999], ["Ga", 0.6762, 0.3337, 0.9993], ["Ga", 0.8444, 0.676, 0.9986], ["Ga", 0.8322, 0.1641, 0.0014], ["N", 0.1689, 0.6787, 0.0143], ["N", 0.3361, 0.0043, 0.0128], ["N", 0.177, 0.1812, 0.0121], ["N", 0.3492, 0.5024, 0.0139], ["N", 0.4922, 0.8258, 0.0128], ["N", 0.5085, 0.3349, 0.0131], ["N", 0.6736, 0.6652, 0.0134], ["N", 0.8296, 0.9956, 0.0141], ["N", 0.6646, 0.163, 0.0139], ["N", 0.847, 0.506, 0.0108], ["N", 0.0045, 0.8424, 0.0141], ["N", 0.9955, 0.3271, 0.0152], ["Ga", 0.167, 0.6687, 0.0552], ["Ga", 0.3338, 0.0007, 0.0544], ["Ga", 0.1693, 0.1695, 0.0541], ["Ga", 0.3362, 0.5002, 0.0549], ["Ga", 0.4985, 0.8324, 0.0545], ["Ga", 0.5008, 0.3335, 0.0542], ["Ga", 0.6674, 0.6658, 0.0546], ["Ga", 0.8329, 0.9994, 0.0551], ["Ga", 0.6662, 0.1664, 0.0548], ["Ga", 0.8354, 0.5011, 0.0536], ["Ga", 0.0004, 0.834, 0.0549], ["Ga", 0.9992, 0.3323, 0.0556], ["N", 0.0, 0.5, 0.0683], ["N", 0.1667, 0.8333, 0.0683], ["N", 0.0, 0.0, 0.0683], ["N", 0.1667, 0.3333, 0.0683], ["N", 0.3333, 0.6667, 0.0683], ["N", 0.3333, 0.1667, 0.0683], ["N", 0.5, 0.5, 0.0683], ["N", 0.6667, 0.8333, 0.0683], ["N", 0.5, 0.0, 0.0683], ["N", 0.6667, 0.3333, 0.0683], ["N", 0.8333, 0.6667, 0.0683], ["N", 0.8333, 0.1667, 0.0683], ["Ga", 0.0, 0.5, 0.1097], ["Ga", 0.1667, 0.8333, 0.1097], ["Ga", 0.0, 0.0, 0.1097], ["Ga", 0.1667, 0.3333, 0.1097], ["Ga", 0.3333, 0.6667, 0.1097], ["Ga", 0.3333, 0.1667, 0.1097], ["Ga", 0.5, 0.5, 0.1097], ["Ga", 0.6667, 0.8333, 0.1097], ["Ga", 0.5, 0.0, 0.1097], ["Ga", 0.6667, 0.3333, 0.1097], ["Ga", 0.8333, 0.6667, 0.1097], ["Ga", 0.8333, 0.1667, 0.1097], ["N", 0.1667, 0.6667, 0.1232], ["N", 0.3333, 1.0, 0.1232], ["N", 0.1667, 0.1667, 0.1232], ["N", 0.3333, 0.5, 0.1232], ["N", 0.5, 0.8333, 0.1232], ["N", 0.5, 0.3333, 0.1232], ["N", 0.6667, 0.6667, 0.1232], ["N", 0.8333, 1.0, 0.1232], ["N", 0.6667, 0.1667, 0.1232], ["N", 0.8333, 0.5, 0.1232], ["N", 0.0, 0.8333, 0.1232], ["N", 1.0, 0.3333, 0.1232], ["Ga", 0.1667, 0.6667, 0.1645], ["Ga", 0.3333, 1.0, 0.1645], ["Ga", 0.1667, 0.1667, 0.1645], ["Ga", 0.3333, 0.5, 0.1645], ["Ga", 0.5, 0.8333, 0.1645], ["Ga", 0.5, 0.3333, 0.1645], ["Ga", 0.6667, 0.6667, 0.1645], ["Ga", 0.8333, 1.0, 0.1645], ["Ga", 0.6667, 0.1667, 0.1645], ["Ga", 0.8333, 0.5, 0.1645], ["Ga", 0.0, 0.8333, 0.1645], ["Ga", 1.0, 0.3333, 0.1645], ["N", 0.0, 0.5, 0.178], ["N", 0.1667, 0.8333, 0.178], ["N", 0.0, 0.0, 0.178], ["N", 0.1667, 0.3333, 0.178], ["N", 0.3333, 0.6667, 0.178], ["N", 0.3333, 0.1667, 0.178], ["N", 0.5, 0.5, 0.178], ["N", 0.6667, 0.8333, 0.178], ["N", 0.5, 0.0, 0.178], ["N", 0.6667, 0.3333, 0.178], ["N", 0.8333, 0.6667, 0.178], ["N", 0.8333, 0.1667, 0.178], ["Ga", 0.0, 0.5, 0.2193], ["Ga", 0.1667, 0.8333, 0.2193], ["Ga", 0.0, 0.0, 0.2193], ["Ga", 0.1667, 0.3333, 0.2193], ["Ga", 0.3333, 0.6667, 0.2193], ["Ga", 0.3333, 0.1667, 0.2193], ["Ga", 0.5, 0.5, 0.2193], ["Ga", 0.6667, 0.8333, 0.2193], ["Ga", 0.5, 0.0, 0.2193], ["Ga", 0.6667, 0.3333, 0.2193], ["Ga", 0.8333, 0.6667, 0.2193], ["Ga", 0.8333, 0.1667, 0.2193], ["N", 0.1667, 0.6667, 0.2328], ["N", 0.3333, 1.0, 0.2328], ["N", 0.1667, 0.1667, 0.2328], ["N", 0.3333, 0.5, 0.2328], ["N", 0.5, 0.8333, 0.2328], ["N", 0.5, 0.3333, 0.2328], ["N", 0.6667, 0.6667, 0.2328], ["N", 0.8333, 1.0, 0.2328], ["N", 0.6667, 0.1667, 0.2328], ["N", 0.8333, 0.5, 0.2328], ["N", 0.0, 0.8333, 0.2328], ["N", 1.0, 0.3333, 0.2328], ["H", 0.3333, 1.0, 0.2544], ["H", 0.1667, 0.1667, 0.2544], ["H", 0.3333, 0.5, 0.2544], ["H", 0.5, 0.8333, 0.2544], ["H", 0.6667, 0.6667, 0.2544], ["H", 0.6667, 0.1667, 0.2544], ["H", 0.8333, 0.5, 0.2544], ["H", 0.0, 0.8333, 0.2544], ["H", 1.0, 0.3333, 0.2544], ["Zr", 0.6882, 0.9917, 0.9432], ["Lu", 0.9604, 0.4037, 0.7728], ["O", 0.4889, 0.2417, 0.7956], ["O", 0.8322, 0.7832, 0.8505], ["O", 0.1947, 0.025, 0.9131], ["O", 0.3983, 0.3191, 0.7182], ["O", 0.9354, 0.7718, 0.7423], ["O", 0.767, 0.3485, 0.6915], ["O", 0.4097, 0.3562, 0.9039], ["O", 0.8415, 0.092, 0.6833], ["Zr", 0.6781, 0.6555, 0.8199], ["Zr", 0.5095, 0.0047, 0.8771], ["O", 0.2645, 0.3279, 0.7941], ["O", 0.3812, 0.1692, 0.9595], ["O", 0.4698, 0.5827, 0.8339], ["O", 0.2828, 0.8501, 0.68], ["O", 0.3931, 0.5165, 0.7566], ["O", 0.8198, 0.1533, 0.963], ["O", 0.1686, 0.2232, 0.6839], ["Zr", 0.368, 0.3417, 0.6605], ["O", 0.1681, 0.6021, 0.7036], ["Lu", 0.2895, 0.1696, 0.8172], ["O", 0.1811, 0.8299, 0.8022], ["O", 0.0309, 0.6591, 0.8691], ["O", 0.078, 0.3346, 0.7416], ["O", 0.5967, 0.5324, 0.7858], ["Zr", 0.2287, 0.6845, 0.8662], ["O", 0.7699, 0.7646, 0.6808], ["O", 0.9353, 0.0894, 0.8649], ["Zr", 0.3404, 0.9898, 0.9367], ["Zr", 0.5524, 0.3412, 0.9355], ["O", 0.8093, 0.6448, 0.6313], ["O", 0.9727, 0.4991, 0.631], ["O", 0.4046, 0.8496, 0.846], ["O", 0.4961, 0.9769, 0.9594], ["O", 0.1697, 0.5019, 0.9768], ["Lu", 0.971, 0.8251, 0.6544], ["O", 0.6093, 0.6818, 0.8896], ["O", 0.3347, 0.3078, 0.8526], ["O", 0.8588, 0.6921, 0.7989], ["Zr", 0.8359, 0.6196, 0.8786], ["O", 0.0582, 0.9184, 0.6958], ["O", 0.979, 0.6428, 0.6737], ["O", 0.0688, 0.0427, 0.8019], ["O", 0.3954, 0.524, 0.6824], ["Zr", 0.013, 0.1944, 0.6536], ["O", 0.3527, 0.1823, 0.6311], ["O", 0.4948, 0.16, 0.8539], ["Zr", 0.6617, 0.3157, 0.8291], ["O", 0.6791, 0.6555, 0.7371], ["O", 0.3397, 0.8705, 0.8991], ["O", 0.004, 0.0609, 0.7344], ["Zr", 0.7855, 0.4682, 0.6547], ["O", 0.8646, 0.7295, 0.9605], ["O", 0.8115, 0.306, 0.8521], ["O", 0.2031, 0.0216, 0.8512], ["O", 0.6818, 0.1298, 0.8094], ["Zr", 0.6635, 0.0085, 0.6561], ["Zr", 0.6139, 0.1797, 0.7684], ["Lu", 0.0337, 0.8607, 0.8236], ["O", 0.3562, 0.1397, 0.6836], ["O", 0.1882, 0.549, 0.8351], ["Lu", 0.2716, 0.5058, 0.7203], ["O", 0.4168, 0.7413, 0.7348], ["O", 0.1639, 0.8648, 0.9599], ["O", 0.2981, 0.5754, 0.8869], ["Zr", 0.5696, 0.7297, 0.7584], ["O", 0.169, 0.8699, 0.6314], ["O", 0.6481, 0.8352, 0.6319], ["Zr", 0.1327, 0.5852, 0.6606], ["O", 0.6547, 0.001, 0.9015], ["O", 0.42, 0.7248, 0.7924], ["O", 0.5072, 0.0945, 0.731], ["O", 0.9342, 0.5389, 0.7438], ["O", 0.1739, 0.5688, 0.777], ["O", 0.6823, 0.3201, 0.6283], ["Zr", 0.3567, 0.0116, 0.6513], ["Zr", 0.556, 0.9075, 0.8138], ["O", 0.549, 0.0746, 0.6795], ["Zr", 0.8589, 0.1705, 0.8365], ["Lu", 0.8995, 0.2727, 0.7098], ["Zr", 0.7927, 0.5832, 0.7617], ["O", 0.0397, 0.3747, 0.6732], ["O", 0.9797, 0.2487, 0.801], ["Zr", 0.7894, 0.9087, 0.8811], ["O", 0.822, 0.9313, 0.9235], ["O", 0.4756, 0.9672, 0.7807], ["Zr", 0.1971, 0.1107, 0.7138], ["O", 0.1927, 0.3209, 0.6314], ["O", 0.5798, 0.412, 0.6725], ["Zr", 0.2925, 0.5221, 0.8044], ["O", 0.6808, 0.3298, 0.9611], ["O", 0.6313, 0.806, 0.9625], ["O", 0.6789, 0.9743, 0.8499], ["O", 0.5054, 0.9979, 0.6283], ["Zr", 0.0735, 0.1714, 0.7714], ["O", 0.0252, 0.0425, 0.9636], ["O", 0.6764, 0.8243, 0.7992], ["O", 0.6867, 0.4975, 0.8464], ["Zr", 0.5749, 0.679, 0.6628], ["Zr", 0.3253, 0.1627, 0.8814], ["Zr", 0.437, 0.359, 0.7607], ["Zr", 0.4261, 0.5081, 0.8759], ["Zr", 0.429, 0.8995, 0.7097], ["O", 0.2542, 0.8601, 0.7368], ["Zr", 0.0134, 0.9062, 0.9378], ["O", 0.7727, 0.3937, 0.7922], ["O", 0.2876, 0.6478, 0.6329], ["O", 0.8325, 0.1494, 0.6301], ["Zr", 0.8441, 0.859, 0.7201], ["O", 0.2496, 0.1624, 0.7567], ["O", 0.7085, 0.9036, 0.739], ["Lu", 0.6875, 0.6797, 0.9341], ["O", 0.62, 0.3605, 0.7451], ["O", 0.8934, 0.7859, 0.9025], ["O", 0.7926, 0.2255, 0.75], ["O", 0.7118, 0.5035, 0.9108], ["Lu", 0.064, 0.7197, 0.7154], ["O", 0.9939, 0.0121, 0.6332], ["O", 0.5408, 0.4954, 0.959], ["O", 0.5455, 0.8325, 0.6815], ["Zr", 0.5604, 0.2674, 0.7037], ["O", 0.4809, 0.1475, 0.9082], ["O", 0.4905, 0.5142, 0.6321], ["Zr", 0.2775, 0.7868, 0.774]]}, "structure_after_r2scan": {"lattice_angstrom": [[9.567, 5.524, 0.0], [-9.567, 5.524, 0.0], [0.0, 0.0, 47.369]], "sites_fractional": [["Ga", 0.9939, 0.4992, 0.5924], ["Ga", 0.1626, 0.8345, 0.5926], ["Ga", 0.9965, 0.0007, 0.5935], ["Ga", 0.1706, 0.3339, 0.5926], ["Ga", 0.3247, 0.6635, 0.5948], ["Ga", 0.3329, 0.169, 0.5923], ["Ga", 0.4971, 0.5015, 0.5931], ["Ga", 0.6621, 0.8325, 0.5925], ["Ga", 0.4985, 0.9973, 0.5895], ["Ga", 0.664, 0.3291, 0.5907], ["Ga", 0.825, 0.6597, 0.5922], ["Ga", 0.8301, 0.1653, 0.5912], ["N", 0.1618, 0.6675, 0.5793], ["N", 0.331, 0.0005, 0.5788], ["N", 0.1642, 0.1641, 0.5789], ["N", 0.3313, 0.5017, 0.5792], ["N", 0.4932, 0.8268, 0.5789], ["N", 0.4986, 0.3357, 0.5789], ["N", 0.6627, 0.6667, 0.5791], ["N", 0.8299, 0.9974, 0.5788], ["N", 0.665, 0.1636, 0.5773], ["N", 0.8294, 0.4982, 0.5777], ["N", 0.9935, 0.8315, 0.58], ["N", 0.0008, 0.3334, 0.5799], ["Ga", 0.1666, 0.667, 0.5381], ["Ga", 0.3326, 0.0002, 0.5375], ["Ga", 0.1662, 0.1662, 0.5378], ["Ga", 0.3332, 0.5008, 0.538], ["Ga", 0.4987, 0.8313, 0.5377], ["Ga", 0.4998, 0.3341, 0.5377], ["Ga", 0.666, 0.6666, 0.5378], ["Ga", 0.833, 0.9992, 0.5377], ["Ga", 0.6669, 0.1665, 0.5367], ["Ga", 0.8333, 0.5002, 0.5372], ["Ga", 0.999, 0.8332, 0.5382], ["Ga", 0.0007, 0.3338, 0.538], ["N", 0.0, 0.5, 0.524], ["N", 0.1667, 0.8333, 0.524], ["N", 0.0, 0.0, 0.524], ["N", 0.1667, 0.3333, 0.524], ["N", 0.3333, 0.6667, 0.524], ["N", 0.3333, 0.1667, 0.524], ["N", 0.5, 0.5, 0.524], ["N", 0.6667, 0.8333, 0.524], ["N", 0.5, 0.0, 0.524], ["N", 0.6667, 0.3333, 0.524], ["N", 0.8333, 0.6667, 0.524], ["N", 0.8333, 0.1667, 0.524], ["Ga", 0.0, 0.5, 0.4827], ["Ga", 0.1667, 0.8333, 0.4827], ["Ga", 0.0, 0.0, 0.4827], ["Ga", 0.1667, 0.3333, 0.4827], ["Ga", 0.3333, 0.6667, 0.4827], ["Ga", 0.3333, 0.1667, 0.4827], ["Ga", 0.5, 0.5, 0.4827], ["Ga", 0.6667, 0.8333, 0.4827], ["Ga", 0.5, 0.0, 0.4827], ["Ga", 0.6667, 0.3333, 0.4827], ["Ga", 0.8333, 0.6667, 0.4827], ["Ga", 0.8333, 0.1667, 0.4827], ["N", 0.1667, 0.6667, 0.4692], ["N", 0.3333, 1.0, 0.4692], ["N", 0.1667, 0.1667, 0.4692], ["N", 0.3333, 0.5, 0.4692], ["N", 0.5, 0.8333, 0.4692], ["N", 0.5, 0.3333, 0.4692], ["N", 0.6667, 0.6667, 0.4692], ["N", 0.8333, 1.0, 0.4692], ["N", 0.6667, 0.1667, 0.4692], ["N", 0.8333, 0.5, 0.4692], ["N", 0.0, 0.8333, 0.4692], ["N", 1.0, 0.3333, 0.4692], ["Ga", 0.1667, 0.6667, 0.4278], ["Ga", 0.3333, 1.0, 0.4278], ["Ga", 0.1667, 0.1667, 0.4278], ["Ga", 0.3333, 0.5, 0.4278], ["Ga", 0.5, 0.8333, 0.4278], ["Ga", 0.5, 0.3333, 0.4278], ["Ga", 0.6667, 0.6667, 0.4278], ["Ga", 0.8333, 1.0, 0.4278], ["Ga", 0.6667, 0.1667, 0.4278], ["Ga", 0.8333, 0.5, 0.4278], ["Ga", 0.0, 0.8333, 0.4278], ["Ga", 1.0, 0.3333, 0.4278], ["N", 0.0, 0.5, 0.4143], ["N", 0.1667, 0.8333, 0.4143], ["N", 0.0, 0.0, 0.4143], ["N", 0.1667, 0.3333, 0.4143], ["N", 0.3333, 0.6667, 0.4143], ["N", 0.3333, 0.1667, 0.4143], ["N", 0.5, 0.5, 0.4143], ["N", 0.6667, 0.8333, 0.4143], ["N", 0.5, 0.0, 0.4143], ["N", 0.6667, 0.3333, 0.4143], ["N", 0.8333, 0.6667, 0.4143], ["N", 0.8333, 0.1667, 0.4143], ["Ga", 0.0, 0.5, 0.373], ["Ga", 0.1667, 0.8333, 0.373], ["Ga", 0.0, 0.0, 0.373], ["Ga", 0.1667, 0.3333, 0.373], ["Ga", 0.3333, 0.6667, 0.373], ["Ga", 0.3333, 0.1667, 0.373], ["Ga", 0.5, 0.5, 0.373], ["Ga", 0.6667, 0.8333, 0.373], ["Ga", 0.5, 0.0, 0.373], ["Ga", 0.6667, 0.3333, 0.373], ["Ga", 0.8333, 0.6667, 0.373], ["Ga", 0.8333, 0.1667, 0.373], ["N", 0.1667, 0.6667, 0.3595], ["N", 0.3333, 1.0, 0.3595], ["N", 0.1667, 0.1667, 0.3595], ["N", 0.3333, 0.5, 0.3595], ["N", 0.5, 0.8333, 0.3595], ["N", 0.5, 0.3333, 0.3595], ["N", 0.6667, 0.6667, 0.3595], ["N", 0.8333, 1.0, 0.3595], ["N", 0.6667, 0.1667, 0.3595], ["N", 0.8333, 0.5, 0.3595], ["N", 0.0, 0.8333, 0.3595], ["N", 1.0, 0.3333, 0.3595], ["H", 0.3333, 1.0, 0.338], ["H", 0.1667, 0.1667, 0.338], ["H", 0.3333, 0.5, 0.338], ["H", 0.5, 0.8333, 0.338], ["H", 0.6667, 0.6667, 0.338], ["H", 0.6667, 0.1667, 0.338], ["H", 0.8333, 0.5, 0.338], ["H", 0.0, 0.8333, 0.338], ["H", 1.0, 0.3333, 0.338], ["Ga", 0.0197, 0.5007, 1.0], ["Ga", 0.1667, 0.8401, 0.0001], ["Ga", 0.0042, 0.0104, 0.0013], ["Ga", 0.1704, 0.3516, 0.0001], ["Ga", 0.3194, 0.6507, 0.0004], ["Ga", 0.3415, 0.1719, 0.9983], ["Ga", 0.5111, 0.4987, 0.9987], ["Ga", 0.6615, 0.8246, 0.0015], ["Ga", 0.4993, 0.9964, 1.0], ["Ga", 0.6757, 0.3329, 0.9992], ["Ga", 0.8439, 0.6752, 0.9987], ["Ga", 0.8319, 0.1633, 0.0013], ["N", 0.1689, 0.6774, 0.0144], ["N", 0.3358, 0.0032, 0.0129], ["N", 0.1767, 0.1808, 0.012], ["N", 0.3483, 0.5018, 0.014], ["N", 0.492, 0.8252, 0.0129], ["N", 0.5083, 0.3339, 0.0132], ["N", 0.6732, 0.6644, 0.0134], ["N", 0.8296, 0.9948, 0.0141], ["N", 0.6647, 0.1625, 0.0139], ["N", 0.8467, 0.5053, 0.0108], ["N", 0.0044, 0.8419, 0.0141], ["N", 0.9957, 0.3268, 0.0151], ["Ga", 0.1669, 0.6686, 0.0552], ["Ga", 0.3337, 0.0006, 0.0544], ["Ga", 0.1692, 0.1696, 0.054], ["Ga", 0.336, 0.5001, 0.0549], ["Ga", 0.4984, 0.8322, 0.0545], ["Ga", 0.5008, 0.3334, 0.0542], ["Ga", 0.6673, 0.6657, 0.0546], ["Ga", 0.8329, 0.9993, 0.055], ["Ga", 0.666, 0.1663, 0.0548], ["Ga", 0.8355, 0.5011, 0.0535], ["Ga", 0.0003, 0.834, 0.0548], ["Ga", 0.9992, 0.3323, 0.0556], ["N", 0.0, 0.5, 0.0683], ["N", 0.1667, 0.8333, 0.0683], ["N", 0.0, 0.0, 0.0683], ["N", 0.1667, 0.3333, 0.0683], ["N", 0.3333, 0.6667, 0.0683], ["N", 0.3333, 0.1667, 0.0683], ["N", 0.5, 0.5, 0.0683], ["N", 0.6667, 0.8333, 0.0683], ["N", 0.5, 0.0, 0.0683], ["N", 0.6667, 0.3333, 0.0683], ["N", 0.8333, 0.6667, 0.0683], ["N", 0.8333, 0.1667, 0.0683], ["Ga", 0.0, 0.5, 0.1097], ["Ga", 0.1667, 0.8333, 0.1097], ["Ga", 0.0, 0.0, 0.1097], ["Ga", 0.1667, 0.3333, 0.1097], ["Ga", 0.3333, 0.6667, 0.1097], ["Ga", 0.3333, 0.1667, 0.1097], ["Ga", 0.5, 0.5, 0.1097], ["Ga", 0.6667, 0.8333, 0.1097], ["Ga", 0.5, 0.0, 0.1097], ["Ga", 0.6667, 0.3333, 0.1097], ["Ga", 0.8333, 0.6667, 0.1097], ["Ga", 0.8333, 0.1667, 0.1097], ["N", 0.1667, 0.6667, 0.1232], ["N", 0.3333, 1.0, 0.1232], ["N", 0.1667, 0.1667, 0.1232], ["N", 0.3333, 0.5, 0.1232], ["N", 0.5, 0.8333, 0.1232], ["N", 0.5, 0.3333, 0.1232], ["N", 0.6667, 0.6667, 0.1232], ["N", 0.8333, 1.0, 0.1232], ["N", 0.6667, 0.1667, 0.1232], ["N", 0.8333, 0.5, 0.1232], ["N", 0.0, 0.8333, 0.1232], ["N", 1.0, 0.3333, 0.1232], ["Ga", 0.1667, 0.6667, 0.1645], ["Ga", 0.3333, 1.0, 0.1645], ["Ga", 0.1667, 0.1667, 0.1645], ["Ga", 0.3333, 0.5, 0.1645], ["Ga", 0.5, 0.8333, 0.1645], ["Ga", 0.5, 0.3333, 0.1645], ["Ga", 0.6667, 0.6667, 0.1645], ["Ga", 0.8333, 1.0, 0.1645], ["Ga", 0.6667, 0.1667, 0.1645], ["Ga", 0.8333, 0.5, 0.1645], ["Ga", 0.0, 0.8333, 0.1645], ["Ga", 1.0, 0.3333, 0.1645], ["N", 0.0, 0.5, 0.178], ["N", 0.1667, 0.8333, 0.178], ["N", 0.0, 0.0, 0.178], ["N", 0.1667, 0.3333, 0.178], ["N", 0.3333, 0.6667, 0.178], ["N", 0.3333, 0.1667, 0.178], ["N", 0.5, 0.5, 0.178], ["N", 0.6667, 0.8333, 0.178], ["N", 0.5, 0.0, 0.178], ["N", 0.6667, 0.3333, 0.178], ["N", 0.8333, 0.6667, 0.178], ["N", 0.8333, 0.1667, 0.178], ["Ga", 0.0, 0.5, 0.2193], ["Ga", 0.1667, 0.8333, 0.2193], ["Ga", 0.0, 0.0, 0.2193], ["Ga", 0.1667, 0.3333, 0.2193], ["Ga", 0.3333, 0.6667, 0.2193], ["Ga", 0.3333, 0.1667, 0.2193], ["Ga", 0.5, 0.5, 0.2193], ["Ga", 0.6667, 0.8333, 0.2193], ["Ga", 0.5, 0.0, 0.2193], ["Ga", 0.6667, 0.3333, 0.2193], ["Ga", 0.8333, 0.6667, 0.2193], ["Ga", 0.8333, 0.1667, 0.2193], ["N", 0.1667, 0.6667, 0.2328], ["N", 0.3333, 1.0, 0.2328], ["N", 0.1667, 0.1667, 0.2328], ["N", 0.3333, 0.5, 0.2328], ["N", 0.5, 0.8333, 0.2328], ["N", 0.5, 0.3333, 0.2328], ["N", 0.6667, 0.6667, 0.2328], ["N", 0.8333, 1.0, 0.2328], ["N", 0.6667, 0.1667, 0.2328], ["N", 0.8333, 0.5, 0.2328], ["N", 0.0, 0.8333, 0.2328], ["N", 1.0, 0.3333, 0.2328], ["H", 0.3333, 1.0, 0.2544], ["H", 0.1667, 0.1667, 0.2544], ["H", 0.3333, 0.5, 0.2544], ["H", 0.5, 0.8333, 0.2544], ["H", 0.6667, 0.6667, 0.2544], ["H", 0.6667, 0.1667, 0.2544], ["H", 0.8333, 0.5, 0.2544], ["H", 0.0, 0.8333, 0.2544], ["H", 1.0, 0.3333, 0.2544], ["Zr", 0.6866, 0.9881, 0.9431], ["Lu", 0.9567, 0.3941, 0.7734], ["O", 0.4861, 0.234, 0.7958], ["O", 0.828, 0.775, 0.851], ["O", 0.1929, 0.0222, 0.914], ["O", 0.3922, 0.3141, 0.7184], ["O", 0.9297, 0.7605, 0.743], ["O", 0.7601, 0.3444, 0.6916], ["O", 0.4083, 0.3529, 0.9044], ["O", 0.8381, 0.0948, 0.6836], ["Zr", 0.6761, 0.6473, 0.8201], ["Zr", 0.5075, 0.002, 0.8771], ["O", 0.2604, 0.3175, 0.7947], ["O", 0.3801, 0.1666, 0.9597], ["O", 0.4681, 0.5749, 0.8345], ["O", 0.278, 0.8387, 0.6801], ["O", 0.3869, 0.5073, 0.7577], ["O", 0.8181, 0.1487, 0.963], ["O", 0.1642, 0.2211, 0.6842], ["Zr", 0.3632, 0.3375, 0.6605], ["O", 0.1577, 0.5879, 0.7041], ["Lu", 0.2874, 0.1616, 0.818], ["O", 0.1818, 0.819, 0.8037], ["O", 0.0283, 0.6602, 0.8674], ["O", 0.0747, 0.3264, 0.742], ["O", 0.5931, 0.5261, 0.7857], ["Zr", 0.2263, 0.6807, 0.866], ["O", 0.7645, 0.7612, 0.6808], ["O", 0.9326, 0.0818, 0.8656], ["Zr", 0.3391, 0.9856, 0.9369], ["Zr", 0.5504, 0.3379, 0.9356], ["O", 0.805, 0.6423, 0.6315], ["O", 0.9731, 0.5047, 0.6308], ["O", 0.4042, 0.845, 0.8465], ["O", 0.4945, 0.9741, 0.9598], ["O", 0.1695, 0.5016, 0.9764], ["Lu", 0.9657, 0.8213, 0.655], ["O", 0.6056, 0.6755, 0.8901], ["O", 0.3264, 0.3009, 0.8534], ["O", 0.8566, 0.6833, 0.7994], ["Zr", 0.8326, 0.6131, 0.8786], ["O", 0.0522, 0.9114, 0.6963], ["O", 0.9737, 0.6389, 0.6743], ["O", 0.0676, 0.0307, 0.8025], ["O", 0.3924, 0.5198, 0.6823], ["Zr", 0.0085, 0.1909, 0.6538], ["O", 0.3502, 0.1775, 0.6314], ["O", 0.4898, 0.1563, 0.8541], ["Zr", 0.6594, 0.3078, 0.8291], ["O", 0.6738, 0.645, 0.7371], ["O", 0.3383, 0.8696, 0.8992], ["O", 0.9977, 0.0486, 0.7355], ["Zr", 0.7811, 0.466, 0.6551], ["O", 0.8626, 0.7257, 0.9606], ["O", 0.8063, 0.2967, 0.8528], ["O", 0.1997, 0.0147, 0.8523], ["O", 0.6769, 0.123, 0.8103], ["Zr", 0.6602, 0.0072, 0.6566], ["Zr", 0.6095, 0.1705, 0.7683], ["Lu", 0.0325, 0.8488, 0.825], ["O", 0.3479, 0.1308, 0.6843], ["O", 0.1877, 0.5419, 0.8359], ["Lu", 0.2682, 0.4969, 0.7205], ["O", 0.4114, 0.7309, 0.7352], ["O", 0.1629, 0.8605, 0.96], ["O", 0.2968, 0.5753, 0.8877], ["Zr", 0.5648, 0.7188, 0.7589], ["O", 0.1648, 0.8644, 0.6317], ["O", 0.6458, 0.8343, 0.632], ["Zr", 0.1316, 0.5862, 0.6605], ["O", 0.652, 0.9975, 0.9016], ["O", 0.4173, 0.7158, 0.7932], ["O", 0.501, 0.0866, 0.7314], ["O", 0.9291, 0.5267, 0.7438], ["O", 0.1699, 0.5596, 0.7783], ["O", 0.6815, 0.32, 0.6284], ["Zr", 0.351, 0.0053, 0.6518], ["Zr", 0.5546, 0.8997, 0.8141], ["O", 0.5414, 0.0689, 0.6797], ["Zr", 0.8558, 0.1627, 0.8372], ["Lu", 0.9007, 0.2798, 0.7097], ["Zr", 0.7879, 0.5725, 0.762], ["O", 0.0343, 0.3727, 0.6717], ["O", 0.9737, 0.2369, 0.8015], ["Zr", 0.7862, 0.9012, 0.8812], ["O", 0.8181, 0.9245, 0.9239], ["O", 0.4756, 0.9572, 0.7803], ["Zr", 0.1903, 0.1051, 0.714], ["O", 0.1887, 0.3158, 0.6315], ["O", 0.5728, 0.404, 0.6726], ["Zr", 0.2901, 0.5126, 0.8051], ["O", 0.6802, 0.3277, 0.9611], ["O", 0.6284, 0.8026, 0.9627], ["O", 0.678, 0.9659, 0.8501], ["O", 0.5008, 0.9947, 0.6286], ["Zr", 0.0691, 0.1599, 0.7722], ["O", 0.0246, 0.0396, 0.9635], ["O", 0.6732, 0.8149, 0.7996], ["O", 0.6863, 0.4904, 0.8465], ["Zr", 0.5699, 0.6759, 0.6625], ["Zr", 0.3211, 0.1582, 0.8821], ["Zr", 0.432, 0.3503, 0.7609], ["Zr", 0.4204, 0.5031, 0.8765], ["Zr", 0.4246, 0.8915, 0.7101], ["O", 0.2507, 0.849, 0.7373], ["Zr", 0.0106, 0.9024, 0.9377], ["O", 0.7703, 0.3877, 0.7924], ["O", 0.2876, 0.6453, 0.633], ["O", 0.8284, 0.1458, 0.6302], ["Zr", 0.8382, 0.8483, 0.7207], ["O", 0.2451, 0.1541, 0.7567], ["O", 0.7021, 0.8917, 0.7395], ["Lu", 0.6845, 0.6757, 0.9342], ["O", 0.6147, 0.3521, 0.7452], ["O", 0.8914, 0.7806, 0.9026], ["O", 0.7885, 0.2179, 0.7501], ["O", 0.7099, 0.4996, 0.9113], ["Lu", 0.0593, 0.7114, 0.7159], ["O", 0.9909, 0.0086, 0.6332], ["O", 0.5383, 0.4922, 0.9593], ["O", 0.5426, 0.8297, 0.6817], ["Zr", 0.5539, 0.2602, 0.7039], ["O", 0.4784, 0.1443, 0.9085], ["O", 0.4867, 0.5104, 0.6322], ["Zr", 0.2761, 0.7771, 0.7745]]}, "definitions": "The barrier for holes is the channel's valence edge less the insulator's, and that for electrons is the insulator's conduction edge less the channel's. By our own rule, the glass's valence edge passes over one filled level for every 20 anions, which in oxides usually puts it 0.2 to 0.7 eV under the highest, and with nitrogen can put it further. Its conduction edge passes over up to as many empty levels that are spread over fewer than ten atoms.", "run_times": ["r²SCAN and HSE06 on the channel's crystal (4 atoms): 11 s on 16 vCPUs (Intel Xeon).", "melt, quench and vibrations of the glass with PET-MAD, 6 runs (87 atoms): 1,240 to 1,305 s each on 4 vCPUs (AMD EPYC).", "r²SCAN relaxation of the glass in the DFT code, 6 runs (87 atoms): 275 to 957 s each on 16 vCPUs (Intel Xeon).", "levels of the glass in the DFT code, once with HSE06 and twice with dielectric-dependent PBE0, 6 runs (87 atoms): 251 to 501 s each on 16 vCPUs (Intel Xeon).", "melt and quench of the insulator on the channel with PET-MAD, 10 runs (293 atoms): 653 to 1,608 s each on 16 vCPUs (AMD EPYC, Intel Xeon).", "r²SCAN relaxation of the stack in the DFT code, 10 runs (383 atoms): 479 to 1,152 s each on 16 vCPUs (Intel Xeon)."]}